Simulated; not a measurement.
{"formula": "Ca4MgAu5", "space_group": "P4/mmm", "property": "Bader charges", "method": {"name": "r²SCAN, with Bader's analysis of the density", "program": "our DFT code", "known_error": "In our tests on over 100 crystals, our DFT code's and VASP's mean charges of an element differed by 0.01 e in the median, and by about 0.3 e at most, in perchlorates, where our DFT code's match a calculation with all the electrons."}, "notes": ["Sites are numbered by element in the order of the structure's list, and are given only where an element's atoms differ by 0.05 e or more.", "A Bader charge is not an oxidation state: in a salt it's usually smaller, and in an alloy it also counts how the atoms share the space.", "Our own script averages the atoms' charges, and gives any maximum of the density on a bond between two like atoms of a non-metal or metalloid to those atoms.", "Electrons between the atoms, as in an electride, count as an atom's unless the density has a maximum there.", "The values leave out spin–orbit coupling."], "structure": {"cell": {"a": 3.535, "c": 17.823}, "sites": [["Ca", "2g", 0, 0, 0.1887], ["Ca", "2g", 0, 0, 0.3964], ["Mg", "1a", 0, 0, 0], ["Au", "1d", 0.5, 0.5, 0.5], ["Au", "2h", 0.5, 0.5, 0.0824], ["Au", "2h", 0.5, 0.5, 0.2931]], "relaxed_in": "r²SCAN", "starting_structure": "a calculated one from the Alexandria database"}, "values": {"mean_charges_e": {"Ca": 1.39, "Mg": 1.58, "Au": -1.43}, "charges_of_unlike_sites_e": {"Au1": -1.37, "Au2": -1.51, "Au3": -1.37}, "mean_basin_volumes_Å3": {"Ca": 13.6, "Mg": 6.4, "Au": 32.4}}, "ground_state": {"method": "r²SCAN", "program": "our DFT code", "energy_above_hull_meV_per_atom": 40, "magnetic_order": "none"}, "run_times": {"this_property": ["Our DFT code, r²SCAN single point with Bader charges (10 atoms, 392 k-points): 25 s on 4 vCPUs (AMD EPYC)."]}}